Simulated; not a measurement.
{"property": "capture of carriers at a defect's level", "host": "monoclinic ZrO₂", "formula": "ZrO2", "space_group": "P2_1/c", "defect": "Sc on a site of Zr", "symbol": "Sc_Zr", "level": "(0/-1)", "series": ["Capture at the levels of Sc_Zr in monoclinic ZrO₂", "Capture at the (0/-1) level of Sc_Zr in monoclinic ZrO₂, alone and with a neighbouring defect", "Capture at the (0/-1) level of defects on a site of Zr in monoclinic ZrO₂", "Capture at the (0/-1) level of Sc on a cation's site, in several hosts"], "method": "Every value is calculated by DFT, and not measured, in our plane-wave PAW DFT code. Each is under its method's name: the screened hybrid HSE06; DD-r²SCAN, which is r²SCAN with a share of 1/ε∞ = 0.206 of unscreened exact exchange; the middle-range hybrid HISS; or plain r²SCAN, whose gap is too narrow. The cell has 144 sites, on r²SCAN's lattice, with one mean-value k-point and smooth cutoffs centred on 510 eV (HSE06 and HISS) and 540 eV (DD-r²SCAN and r²SCAN). Each charge's start came from a search of many sites, shapes and spins in r²SCAN and HSE06, on an earlier build. HSE06 relaxed those starts. To find two states that a downhill path joins, one charge's structure is then given the other charge and relaxed. Each method relaxed both states at those spins, and followed each along the line through the minima, with closed shells kept unpolarised. Lower electronic states were searched for at both minima's structures, and not at the other points. The points take a looser SCF tolerance than the default, which moved a test's energy by under 0.2 meV. Where the carrier leaves its orbital on the defect, the difference of the two curves is extended as a straight line. Levels have Kumagai and Oba's correction (Phys. Rev. B 89, 195205), and count from that method's own band edges. The ions beyond the cell are added, as a second vibration that a point charge displaces, to the relaxation energies, Huang–Rhys factors, light, barriers and cross-sections. Cross-sections follow Alkauskas, Yan and Van de Walle (Phys. Rev. B 90, 075202), on each method's anharmonic curves. All take HSE06's electron–phonon coupling with the bands within 26 meV of the edge, uncorrected for the cell's charge, and a point charge's Sommerfeld factor at HSE06's harmonic mean mass. That analysis is by our own code. There is no spin–orbit coupling, dispersion term, vibrational entropy or narrowing of the gap by vibrations.", "lab_check": {"result": "This kind missed most of the marks that were set before it was compared with measurements. Only its levels passed. The figures are HSE06's, mostly for Si, Ge and GaN, and no gate oxide or silicon nitride was checked.", "levels": "Passed in HSE06 and DD-r²SCAN, and missed in the other two. 55 of 57 were found, and missed by 0.13 eV on average (10% of the gap), and by up to 0.67. DD-r²SCAN's missed by 0.13, HISS's by 0.18 and r²SCAN's by 0.28. Differences within a host missed by 0.14 eV, which is 90% of their mean size, though those over 0.2 eV had the right sign in 93% of pairs. The only three in oxides (Ga₂O₃ and ZnO) were all about 0.4 eV too shallow (34 to 71% of their depth). HSE06's gaps of GaN and AlN are 8% too narrow, and the other hybrids' 5 to 16% too wide. Oxides' gaps may be further off.", "relaxation_energies": "Missed. 20 were too large by 0.17 eV on average (53% of the measured mean), as an offset and not a factor, and the other hybrids' were larger still. In GaN about 0.07 eV of that comes from how the measured ones are defined. Changes within a host were good to 28%, and those over 0.1 eV had the right sign in 96% of pairs. Ten phonon energies were 37% too low, largely as they leave out the ions beyond the cell.", "light": "Missed. All 16 energies were too low, by 0.45 eV on average (17%; DD-r²SCAN's missed by 12% and HISS's by 11%) and by up to 1.3 in ZnO, though changes over 0.2 eV within a host all had the right sign. Ten widths in GaN were within 11% on average, but their order was unreliable.", "cross_sections": "Missed badly. 30 of 44 got a value. The 16 that release under three times their relaxation energy were off by a median factor of 10, and by up to 10⁵. The other 14 were off by a median factor of about 6,000, and by up to 10¹⁰ or more, nearly all too low, as were all 7 at attractive centres.", "barriers": "Missed. The cross-sections' own had a value for only 11, which missed by 0.02 eV on average, or as much as their size. Of the 16 classical barriers on the curves, 8 were under 0.1 eV, and the rest were 0.12 to 2.3 eV. So a high barrier or a small cross-section here doesn't show that the real capture is slow."}, "known_error": "A random sample, of 69 levels of 25 defects, was repeated in HSE06 in a cell about twice as large, at one k-point. In gaps over 2 eV the levels moved by 0.3% of the gap on average, the relaxation energies by 1.5% of their mean and the barriers by 5% of theirs. In narrower gaps those were 1.3%, 7% and 27%, the last mostly in a few cases. Cross-sections typically moved under twofold, but at worst by over 10⁵ (in Ge). By the later, fuller set of those repeats, about one in nine distances between the minima, and one in seven Huang–Rhys factors, moved by 10% or more. Searching 26 crossings in all coordinates changed their barriers by about 20% of their mean, and lowered 5 by over 0.1 eV. In a small cell, VASP's HSE06 repeated 172 sums of the two relaxation energies to 0.3% of their mean in the wider gaps, and to 0.5% in the narrower. In one more it ended in another electronic state, and was 55% higher. A barrier that rests on an extended curve is rough. Searching 61 defects again, with three times the random moves, found a lower state at 7 of their 183 stable charges (4%).", "definitions": "Q is the mass-weighted distance along the straight line from the higher charge's minimum (x = 0) to the lower's (x = 1). A charge's relaxation energy is its energy at the other's structure above its own minimum. Its phonon energy is from the cell's curvature along Q about that minimum, and its Huang–Rhys factor counts the phonons in its relaxation. A barrier on the curves is the least classical energy at which the two states meet, with the carrier at its band's edge. Tunnelling or a crossing off the line can make a real activation energy far lower, and a repulsive centre's field adds to it. Marcus's is (released − λ)²/4λ, for the mean relaxation energy λ, where the two are within twofold. A capture is inverted if it releases more than the final charge's relaxation energy. Light's energies are vertical ones, between the level and that band's edge. They're given where they lie in the gap and both charges keep the carrier on the defect, and don't show that it glows. A width is at half height, for a Gaussian. It takes one vibration along the line for all those in the cell, and so is narrower than they would give wherever soft and stiff ones both take part. A cross-section is for direct capture by many phonons alone, into one final structure, and is the coefficient over √(3kT/m), with the density-of-states mass. It leaves out capture through excited or hydrogen-like states, other vibrations, Auger capture and light, so a real one can be far larger. The carrier is taken to be in its band, though many oxides trap holes by themselves. A host's atom between the sites, with an empty site beside it, has sometimes just swung aside by about 1 Å, with its bonds whole. A small v is a vacancy.", "notes_with_values_in_HSE06_unless_they_name_another_method": ["In this host HSE06 traps a hole with no defect, about 0.18 eV from its band's edge. So a defect binds one only by as much as its level is deeper than that.", "Some of these results are doubtful; see the notes after them."], "band_gap_eV": {"HSE06": 5.29, "DD-r²SCAN": 6.01, "HISS": 6.14, "r²SCAN": 4.15}, "level_above_valence_band_eV": {"HSE06": 0.62, "DD-r²SCAN": 1.04, "HISS": 1.17, "r²SCAN": 0.08}, "distance_between_the_minima_u½Å": {"HSE06": 2.45, "DD-r²SCAN": 2.52, "HISS": 2.6, "r²SCAN": 0.53}, "longest_move_of_an_atom_Å": {"HSE06": 0.16, "DD-r²SCAN": 0.17, "HISS": 0.18, "r²SCAN": 0.02}, "part_of_each_relaxation_energy_from_ions_beyond_the_cell_eV": 0.27, "states": [{"charge": 0, "net_spin_μB": 1, "structure_in_HSE06": "One Sc lies on a 7-fold site of Zr, with 7 O at 2.06 to 2.36 Å.", "relaxation_is_a_rough_one_from_an_extended_curve_in": "HSE06, DD-r²SCAN, HISS and r²SCAN", "relaxation_energy_eV": {"HSE06": 1.09, "DD-r²SCAN": 1.11, "HISS": 1.4, "r²SCAN": 0.3}, "phonon_energy_meV": {"HSE06": 35, "DD-r²SCAN": 36, "HISS": 38, "r²SCAN": 30}, "Huang_Rhys_factor": {"HSE06": 27.0, "DD-r²SCAN": 26.0, "HISS": 33.0, "r²SCAN": 4.2}}, {"charge": -1, "net_spin_μB": 0, "structure_in_HSE06": "One Sc lies on a 7-fold site of Zr, with 7 O at 2.07 to 2.34 Å.", "relaxation_energy_eV": {"HSE06": 1.29, "DD-r²SCAN": 1.36, "HISS": 1.48, "r²SCAN": 0.32}, "phonon_energy_meV": {"HSE06": 39, "DD-r²SCAN": 40, "HISS": 40, "r²SCAN": 40}, "Huang_Rhys_factor": {"HSE06": 29.0, "DD-r²SCAN": 31.0, "HISS": 33.0, "r²SCAN": 4.4}}], "electron_capture": {"reaction": "Sc_Zr(0) + e⁻ → Sc_Zr(-1)", "centre": "neutral", "energy_released_eV": {"HSE06": 4.67, "DD-r²SCAN": 4.97, "HISS": 4.97, "r²SCAN": 4.07}, "barrier_rests_on_an_extended_curve_in": "r²SCAN", "barrier_on_the_curves_eV": {"DD-r²SCAN": "over 2.5", "r²SCAN": "over 2.5"}, "Marcus's_barrier_eV": {"HSE06": "over 2.5", "DD-r²SCAN": "over 2.5", "HISS": 2.17, "r²SCAN": "over 2.5"}, "emitted_light_eV": {"HSE06": 3.37, "DD-r²SCAN": 3.6, "HISS": 3.49, "r²SCAN": 3.75}, "its_width_at_0_K_eV": {"HSE06": 0.59, "DD-r²SCAN": 0.6, "HISS": 0.61, "r²SCAN": 0.38}, "doubts_on_the_cross_section": "In HSE06 the capture releases over three times its relaxation energy, where one vibration gives far too little, and other routes usually take over.", "direct_multiphonon_cross_section_at_300_K_cm²": {"HSE06": "under 1e-24", "DD-r²SCAN": "under 1e-24", "HISS": "under 1e-24", "r²SCAN": "under 1e-24"}, "in_HSE06": {"coupling_eV_per_u½Å": 0.0049, "coupling_taken_at": "Sc_Zr(0)", "Sommerfeld_factor_at_300_K": 1.0}}, "hole_capture": {"reaction": "Sc_Zr(-1) + h⁺ → Sc_Zr(0)", "centre": "attractive", "energy_released_eV": {"HSE06": 0.62, "DD-r²SCAN": 1.04, "HISS": 1.17, "r²SCAN": 0.08}, "barrier_rests_on_an_extended_curve_in": "HSE06, DD-r²SCAN, HISS and r²SCAN", "barrier_on_the_curves_eV": {"HSE06": 0.05, "DD-r²SCAN": 0.0, "HISS": 0.01, "r²SCAN": 0.04}, "Marcus's_barrier_eV": {"HSE06": 0.07, "DD-r²SCAN": 0.01, "HISS": 0.01, "r²SCAN": 0.04}, "absorbed_light_that_frees_the_carrier_eV": {"HSE06": 1.92, "DD-r²SCAN": 2.41, "HISS": 2.64, "r²SCAN": 0.41}, "doubts_on_the_cross_section": "A value over 1.3e-14 cm² passes what s-wave scattering allows at 300 K, so it only shows that the capture is very fast.", "direct_multiphonon_cross_section_at_300_K_cm²": {"HSE06": 2.6e-13, "DD-r²SCAN": 2e-12, "HISS": 1.3e-12, "r²SCAN": 4.9e-14}, "its_range_among_the_hybrids_in_decades": 0.9, "in_HSE06": {"coupling_eV_per_u½Å": 0.08, "coupling_taken_at": "Sc_Zr(0)", "Sommerfeld_factor_at_300_K": 13.0, "coefficient_at_300_K_cm³_per_s": 1.7e-06, "cross_section_cm²": {"150 K": 3.6e-13, "450 K": 2.2e-13}, "its_activation_energy_near_300_K_eV": -0.01}}, "agreement_between_methods": {"the_level_lies": {"in the gap's lower half": "HSE06, DD-r²SCAN, HISS and r²SCAN"}, "the_lower_barrier_on_the_curves_is": {"the hole's": "HSE06, DD-r²SCAN, HISS and r²SCAN"}, "the_electron's_capture_is": {"inverted": "HSE06, DD-r²SCAN, HISS and r²SCAN"}, "the_hole's_capture_is": {"not inverted": "HSE06, DD-r²SCAN, HISS and r²SCAN"}, "range_of_λ_among_the_hybrids_as_percent_of_its_mean": 19}, "atoms_in_HSE06": {"orbital_that_takes_the_carrier": "By Löwdin's projections at x = 0.5 and one k-point, which can make like atoms differ, it has 60% on O6 (mostly p), 7% on O8 (mostly p) and 6% on O9 (mostly p), and 5% on the half of the atoms that is furthest from the defect.", "bonds_and_near_distances_that_change_most_Å_from_0_to_-1": ["Zr2–O6 2.176 → 2.027", "Zr1–O6 2.257 → 2.109", "O4–Sc1 2.160 → 2.302", "O6–Sc1 2.199 → 2.071", "O10–Zr2 2.187 → 2.292", "Zr2–O11 2.086 → 2.186"], "columns": "atom | place at x = 0, in Å from the defect's middle | move to x = 1, in Å | moments at x = 0 and 1, in μB | Bader charges likewise", "nearest_atoms": ["Sc1 | 0.00 0.00 0.00 | 0.09 0.11 -0.05 | 0.01 0.00 | 2.18 2.18", "O1 | 1.79 -0.99 0.23 | 0.01 -0.02 0.02 | 0.03 0.00 | -1.33 -1.34", "O2 | -0.65 -1.40 -1.49 | 0.02 0.02 -0.01 | 0.00 0.00 | -1.39 -1.39", "O3 | 0.85 0.83 1.79 | 0.00 -0.03 0.04 | 0.03 0.00 | -1.32 -1.34", "O4 | -1.07 -1.47 1.17 | 0.00 0.00 -0.01 | 0.00 0.00 | -1.39 -1.39", "O5 | -1.53 1.23 0.93 | 0.01 0.01 0.00 | 0.00 0.00 | -1.40 -1.40", "O6 | 1.33 1.56 -0.81 | -0.06 0.07 -0.01 | 0.79 0.00 | -0.83 -1.34", "O7 | -1.05 1.20 -1.74 | -0.05 0.00 -0.01 | 0.01 0.00 | -1.39 -1.39", "Zr1 | 0.46 2.32 -2.75 | 0.04 -0.05 0.07 | 0.00 0.00 | 2.73 2.72", "O8 | 1.69 0.81 -3.37 | 0.02 -0.01 -0.08 | 0.06 0.00 | -1.32 -1.34", "Zr2 | 3.09 2.79 -0.49 | -0.15 -0.07 -0.01 | 0.00 0.00 | 2.71 2.72", "O9 | 1.76 4.14 0.24 | 0.03 0.10 -0.01 | 0.04 0.00 | -1.33 -1.34", "O10 | 4.13 3.80 1.14 | -0.02 -0.02 0.01 | 0.00 0.00 | -1.39 -1.39", "O11 | 4.57 3.88 -1.48 | -0.03 -0.02 0.00 | 0.00 0.00 | -1.38 -1.40"]}, "curves_in_HSE06": {"columns": "x | Q in u½Å | the cell's energy in eV above its own minimum, of Sc_Zr(0) | of Sc_Zr(-1). Brackets mark a point that the curve leaves out, as one charge's electrons are changing their state there or before it, and a dash one that wasn't obtained.", "points": ["-1.68 | -4.11 | 2.603 | 6.677", "-1.24 | -3.03 | 1.402 | 4.753", "-0.81 | -2.00 | 0.604 | 3.203", "-0.41 | -1.01 | 0.151 | 1.983", "0.00 | 0.00 | 0.000 | 1.024", "0.25 | 0.61 | 0.053 | 0.587", "0.50 | 1.23 | 0.201 | 0.266", "0.75 | 1.84 | (0.389) | 0.068", "1.00 | 2.45 | (0.484) | 0.000", "1.36 | 3.34 | (0.640) | 0.149", "1.72 | 4.21 | (1.082) | 0.613", "2.07 | 5.08 | (1.856) | 1.415", "2.43 | 5.96 | – | 2.617"]}, "host_crystal": {"primitive_cell_Å": ["5.1534 0.0000 -0.0098", "0.0000 5.2249 0.0000", "-0.8617 0.0000 5.2606"], "supercell_matrix": [[-1, -2, -1], [1, -2, 1], [-2, 1, 1]], "nearest_image_Å": 12.5, "means_over_directions_in_r²SCAN": {"optical_permittivity": 4.86, "static_permittivity": 20.1, "mean_longitudinal_optical_phonon_meV": 87}, "masses_of_one_band_and_valley_in_HSE06": {"electron": {"density_of_states": 3.1, "harmonic_mean": 1.4}, "hole": {"density_of_states": 3.3, "harmonic_mean": 2.6}}}, "notes_on_the_results": {"notes_with_values_in_HSE06_unless_they_name_another_method": ["The search for starts, in HSE06 or r²SCAN, met a state well under its own lowest Sc_Zr(0), at this charge or another, in which the host had rearranged further or another defect had formed. That state wasn't taken as a start.", "In HSE06 the carrier changes its orbital on the defect between the minima. The curves keep to one orbital, so barriers beyond that change are less sure.", "In r²SCAN the carrier's orbital reaches across much of the cell, so its values may depend on the cell's size.", "With no defect, this host traps two holes in HSE06 as an O–O bond, and this level is little deeper than that, if at all. "]}, "run_times": ["HSE06 relaxation and search for lower electronic states in our DFT code, 3 runs (144 atoms): 22 to 29 s each on one H100.", "HSE06 in our DFT code: both charges' relaxations, the points of both curves, and the searches for lower electronic states (144 atoms): 226 s on one H100.", "HSE06 relaxation of the perfect supercell, and band edges in the primitive cell, in our DFT code (144 atoms): 16 s on one H200.", "HSE06 electron–phonon couplings with the band edges in our DFT code (144 atoms): 101 s on one H100.", "DD-r²SCAN in our DFT code: both charges' relaxations, the points of both curves, and the searches for lower electronic states (144 atoms): 228 s on one H100.", "DD-r²SCAN relaxation of the perfect supercell, and band edges in the primitive cell, in our DFT code (144 atoms): 24 s on one H200.", "HISS in our DFT code: both charges' relaxations, the points of both curves, and the searches for lower electronic states (144 atoms): 220 s on one H100.", "HISS relaxation of the perfect supercell, and band edges in the primitive cell, in our DFT code (144 atoms): 33 s on one H200.", "r²SCAN in our DFT code: both charges' relaxations, the points of both curves, and the searches for lower electronic states (144 atoms): 659 s on 32 vCPUs (AMD EPYC 9755).", "r²SCAN relaxation of the perfect supercell, and band edges in the primitive cell, in our DFT code (144 atoms): 12 s on 32 vCPUs (AMD EPYC)."]}